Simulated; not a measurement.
{"material": "amorphous Zr₆₂Nb₃₈ oxide", "family": "optical oxide films and glasses", "design": {"base": "Zr", "second": "Nb", "second_percent": 38, "third": null, "third_percent": 0, "fourth": null, "fourth_percent": 0}, "nominal_atomic_percent": {"Nb": 11.91, "O": 68.65, "Zr": 19.44}, "method": "The learned potential PET-MAD-S 1.6 cooled 6 melts of about 100 atoms (starting temperature 3700 to 4300 K) at 81 to 96 K/ps, with its pressure corrected to DFT's, to 45% of their starting temperature, and then to 300 K in a few ps. r²SCAN+rVV10 then relaxed each glass's atoms and volume at 0 K. Springs kept the hot anions from pairing. So fast a quench leaves more disorder than a real glass has, and the composition may really crystallise or unmix. VASP then calculated the cells in r²SCAN+rVV10 at one k-point, without spin. A cell counts as relaxed if no force is over 0.15 eV/Å. A learned potential proposes how the ions follow a strain or a field, and directions in which it slides are pinned. That can leave one cell's modulus a fifth too high. The moduli are Voigt's averages, an upper bound. Neighbours are counted within 1.32 times the cation's usual distance to its three nearest anions, and their means are over the cations. The mean bond length averages each kind of bond's median. The formation energy is from the elements' crystals and molecules, whose runs had their own cutoff and k-meshes, with no correction. The electrons' responses are plain r²SCAN's. The spectrum is of independent electrons on a finer mesh, with the empty bands raised by HSE06's shift. Tauc's line is fitted where α is 30,000 to 200,000 per cm, and no gap is given where it ends well below the cells' lowest transitions. The index is at 633 nm, from ε∞ in a finite field, with that spectrum's dispersion.", "check_against_measurements": {"summary": "Against measurements on dense films and bulk glasses of oxides and oxynitrides, this method's mean error, and its root-mean-square error in a change, were: density 1% low and 5% (45 cases); Young's modulus 18% low and 21% (29 cases); index 1% high and 3% (34 cases); dielectric constant κ 3% low and 37% (76 cases); Tauc gap 13% low and 23% (31 cases, and 1 with no value). Over amorphous materials of all sorts, they were 1% high and 2% for 50 bond lengths, and 1% high and 13% for 53 coordination numbers. No formation energy or thermal conductivity was compared.", "properties": {"density": {"bar": "met", "least_change_taken_as_resolved": "12%"}, "Young's modulus": {"bar": "missed, with an error in a change of 21% (23% among films), against a bar of 11% and 64% for predicting no change", "least_change_taken_as_resolved": "26%"}, "refractive index": {"bar": "missed, with an error in a change of 4.1% among films, against a bar of 3.5% and 19% for predicting no change", "least_change_taken_as_resolved": "7%"}, "dielectric constant κ": {"bar": "missed, with an error in a change of 37% (45% among films), against a bar of 15% and 90% for predicting no change", "least_change_taken_as_resolved": "57%"}, "Tauc gap": {"bar": "missed, with an error in a change of 23%, against a bar of 9% and 39% for predicting no change", "least_change_taken_as_resolved": "26%"}, "mean bond length": {"bar": "missed, with an error in a change of 2.7% among films, against a bar of 2% and 22% for predicting no change", "least_change_taken_as_resolved": "4%"}, "mean coordination number": {"bar": "missed, with an error in a change of 13% (15% among films), against a bar of 10% and 69% for predicting no change", "least_change_taken_as_resolved": "17%"}}}, "known_limit": "In the comparison with measurements, five of nine films with much La or Zr had a calculated κ of 1.6 to 1.8 times the measured one, though two of LaLuO₃ had a third too little. So a rise in κ that comes from adding either may not be real.", "density_g_per_cm3": {"mean": 5.14, "standard_error": 0.118, "cells": 6}, "youngs_modulus_gpa": {"mean": 118.368, "standard_error": 6.353, "cells": 6}, "refractive_index": {"mean": 2.195, "standard_error": 0.036, "cells": 4}, "static_dielectric_constant": {"mean": 21.974, "standard_error": 1.534, "cells": 4}, "tauc_gap_ev": {"mean": 4.409, "standard_error": 0.088, "cells": 4}, "mean_coordination": {"mean": 6.243, "standard_error": 0.086, "cells": 6}, "mean_bond_length_angstrom": {"mean": 2.078, "standard_error": 0.006, "cells": 6}, "formation_energy_ev_per_atom": {"mean": -3.328, "standard_error": 0.007, "cells": 6}, "reuss_lower_bound_on_youngs_modulus_gpa": 108.556, "neighbours": {"Nb": {"O": {"number": 5.764, "median_distance_angstrom": 1.979}}, "O": {"Nb": {"number": 1.002, "median_distance_angstrom": 1.979}, "Zr": {"number": 1.848, "median_distance_angstrom": 2.132}}, "Zr": {"O": {"number": 6.538, "median_distance_angstrom": 2.132}}}, "spectrum": {"note": "Near and below the gap it includes the defect states that so fast a quench leaves.", "photon_energy_ev": [3.4, 3.9, 4.4, 4.9, 5.4, 5.9, 6.4, 6.9, 7.4], "epsilon_2": [0.0, 0.005, 0.073, 0.488, 1.795, 3.675, 4.945, 5.688, 5.855]}, "notes_on_the_results": {"remarks": ["HSE06's highest filled and lowest empty levels at Γ, which may be a defect's, lie 4.40, 3.87, 4.52, 4.31 eV apart in the cells. It puts the six levels on each side of the gap 1.10 eV further apart, on average, than r²SCAN does.", "Tauc's line is fitted to the cells' mean r²SCAN spectrum of independent electrons, raised by that much, where α is 30,000 to 200,000 cm⁻¹. α first reaches 10,000 cm⁻¹ at 4.60 eV and 100,000 cm⁻¹ at 5.20 eV.", "The cells' own indices are 2.232, 2.177, 2.099, 2.266, and those cells' mean density is 5.062 g/cm³."]}, "run_times": ["melt and quench on the learned potential PET-MAD-S 1.6 (99 atoms): 7,568 s on 4 vCPUs (AMD EPYC).", "r²SCAN+rVV10 relaxation in VASP, 6 runs (99 to 102 atoms): 225 to 1,667 s each on 16 vCPUs (AMD EPYC, Intel Xeon).", "r²SCAN response to a field in VASP, 4 runs (99 to 102 atoms): 1,734 to 5,115 s each on 16 vCPUs (AMD EPYC, Intel Xeon).", "r²SCAN+rVV10 force constants in VASP, 4 runs (99 to 102 atoms): 454 to 803 s each on 16 vCPUs (AMD EPYC).", "r²SCAN+rVV10 elastic constants in VASP, 6 runs (99 to 102 atoms): 797 to 1,280 s each on 16 vCPUs (AMD EPYC, Intel Xeon).", "HSE06 levels in VASP, 4 runs (99 to 102 atoms): 260 to 459 s each on 16 vCPUs (AMD EPYC, Intel Xeon).", "r²SCAN optical spectrum in VASP, 4 runs (99 to 102 atoms): 597 to 1,037 s each on 16 vCPUs (AMD EPYC, Intel Xeon).", "melt and quench on the learned potential PET-MAD-S 1.6 (with VASP's single points, to correct its pressure), 5 runs (99 to 102 atoms): 5,696 to 11,349 s each on 4 vCPUs (AMD EPYC).", "r²SCAN response to a field in VASP (again, by damped steps, as the Born charges had missed their sum rule) (102 atoms): 5,321 s on 16 vCPUs (AMD EPYC)."]}